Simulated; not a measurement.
{"formula": "BaAuSn2As", "space_group": "Cmcm", "property": "Mössbauer parameters", "of": {"nucleus": "119Sn"}, "method": {"name": "r²SCAN+rVV10", "program": "dft", "known_error": "In our tests its isomer shifts missed 27 measured ones by 0.12 mm/s on average, and its splittings were typically a quarter off, and too large for tin(II)."}, "notes": ["The parameters are for atoms at rest. Velocities are for the γ ray of 23.87 keV. The splitting has the sign of eQVzz, for the excited level's tabulated quadrupole moment Q of −132 mb (Stone, IAEA, INDC(NDS)-0833, 2021).", "The isomer shift is against CaSnO₃ or SnO₂, from the density at the nucleus by a straight line that is fitted to the measured shifts of 27 sites. How well it ranks similar crystals hasn't been tested.", "Spin–orbit coupling is left out, which can move the gradients at and beside Au and Sn. In our tests it moved some heavy elements' by next to nothing, and Bi's in Bi₂Se₃ by over half."], "structure": {"cell": {"a": 4.558, "b": 14.913, "c": 8.349}, "sites": [["Ba", "4c", 0, 0.4343, 0.25], ["Au", "4c", 0, 0.7271, 0.25], ["Sn", "8f", 0, 0.1778, 0.0615], ["As", "4a", 0, 0, 0]], "relaxed_in": "r²SCAN+rVV10", "starting_structure": "a calculated one from the Alexandria database"}, "values": {"sites": {"Sn": {"isomer_shift_mm_per_s": 2.46, "quadrupole_splitting_mm_per_s": -0.46, "Vzz_1e21_V_per_m2": 5.46, "asymmetry": 0.31, "Vzz_axis": "at 29° to its shortest bond (to As)"}}}, "ground_state": {"method": "r²SCAN+rVV10", "program": "dft", "energy_above_hull_meV_per_atom": 101, "magnetic_order": "none"}, "notes_on_the_results": {"notes": ["By Löwdin's projections, Sn's valence shell holds 1.57 s and 2.53 p electrons, of which the p orbital along the axis of Vzz holds 0.76 electrons, and the two across it 0.89 each on average. These counts move charge from anions to cations, so they compare only between sites with like neighbours, and to about 0.03 electron. In our tests an imbalance of under 0.2 electron followed the gradient poorly. In a few test crystals an s electron was worth about +3.6 mm/s of shift, and a p electron −0.4."]}, "run_times": {"this_property": ["r²SCAN+rVV10 single point with electric field gradients, 2 runs (10 atoms): 17 s (750 k-points) and 31 s (1,344 k-points) on 16 vCPUs (AMD EPYC).", "r²SCAN+rVV10 single point (10 atoms, 384 k-points): 38 s on 16 vCPUs (Intel Xeon).", "Together these used 23 vCPU-minutes."]}}